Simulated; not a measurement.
{"material": "monolayer MoSe₂ on 1T-TaSe₂", "family": "contacts to monolayer semiconductors", "design": {"channel": "MoSe2", "contact": "1T-TaSe2", "face": null}, "system": "monolayer MoSe₂ on 1T-TaSe₂", "channel": "MoSe₂", "contact": "1T-TaSe₂", "contact_structure": "1T", "contact_face": "(0001)", "method": "One unstrained sheet on a slab of the contact, relaxed in r²SCAN+rVV10 by our DFT code, with 0.1 eV of Gaussian smearing, from a structure that the learned potential PET-MAD had chosen and relaxed. The Fermi level and the electrostatic potential are from r²SCAN+rVV10 single points in our DFT code. The work of separation is from r²SCAN+rVV10 single points on the whole and its two parts, in our DFT code. The free sheet's HSE06 band edges, from our DFT code, with corrections for spin–orbit coupling and the k-mesh from r²SCAN+rVV10 in VASP 6.6.1 (our patched build), are placed by the electrostatic potential at the sheet's innermost atoms. The values are the cells' weighted mean. The contact's top face has distorted and its underside hasn't, so the change in the vacuum level is counted from that top face, with the sheet removed and the contact's atoms left in place. That face's work function is from a single point on each bare slab, in r²SCAN+rVV10 in our DFT code, and wasn't checked against experiment.", "check_against_measurements": {"summary": "Against published spectra of 18 monolayers on clean conductors (such as those of Bruix et al.), hole barriers were 0.20 eV off (root mean square, and 0.64 at worst), and the change from one channel to another 0.13 eV off, while three monolayer transistors' electron barriers (Xing et al. and Liu et al.) were 0.16 to 0.63 eV under the calculated ones. The change from one contact to another is much less sure: in those spectra it was 0.23 eV off, no better than predicting no change (0.20), and in devices, mostly of thicker flakes that were calculated as one sheet, it was 0.34 eV off against 0.42, a gain that rests on one laboratory's series, with only 5 of 14 large calculated changes measured at half their size or more. One more measured contact gave no result, as its relaxation didn't settle. A later comparison, with one spectrum each of MoSSe, WSSe, PtTe₂, phosphorene, arsenene and PbI₂ (such as that of Sakano et al.), was worse: their hole barriers were 0.38 eV off (0.73 for phosphorene), and a change of channel 0.41 eV, against 0.73 for predicting none. Beyond those, only the dichalcogenides of Mo and W, PtSe₂, InSe and GaSe were compared. The other properties, the metallic compounds and most of the other contacts weren't.", "properties": {"electron barrier": {"bar": "missed, with an error of 0.23 eV in a change of contact in spectra, against 0.20 for predicting no change, though it met the bar in devices and, over all the spectra, for a change of channel", "least_change_taken_as_resolved": "0.45 eV"}, "hole barrier": {"bar": "missed, with an error of 0.23 eV in a change of contact in spectra, against 0.20 for predicting no change, though it met the bar in devices and, over all the spectra, for a change of channel", "least_change_taken_as_resolved": "0.45 eV"}}, "failed": {"a barrier's change between two contacts, against spectra": "an error in a change of 0.23 eV, against a bar of 0.40 and 0.20 for predicting no change, though it beat that against devices"}}, "limits": "This is an ideal, clean and static contact to an undoped sheet, unlike a metal that is evaporated straight onto one. The free sheet's edges are moved rigidly, which leaves out the contact's screening of the gap and the mixing of their states. Barriers read from transistors can be far lower. Only pure Fe, Co and Ni have spin, and no charge density wave is looked for, though a contact's free top layer can relax into one. The sheet can shift one thin slab's work function by up to about 0.3 eV.", "definitions": "The electron barrier is the sheet's conduction edge less the Fermi level, and the hole barrier the Fermi level less its valence edge. The spacing is between the two facing planes of atoms. The work of separation parts the two without letting either relax.", "free_sheet": {"structure": "2H", "lattice_A": [3.304, 3.304], "ionisation_energy_eV": 5.622, "electron_affinity_eV": 3.817}, "values": {"electron_barrier_eV": 1.089, "hole_barrier_eV": 0.716, "work_function_of_slab_underside_eV": 4.826, "work_function_of_bare_top_face_eV": 5.011, "vacuum_level_change_on_adding_sheet_eV": -0.095, "rigid_work_of_separation_J_per_m2": 0.293, "spacing_between_outer_planes_A": 3.449}, "cells": [{"contact_thickness": "2 layers", "contact_strains": [-0.0037, -0.0037], "area_A2": 198.49, "weight": 1, "values": {"electron_barrier_eV": 1.089, "hole_barrier_eV": 0.716, "work_function_of_slab_underside_eV": 4.826, "work_function_of_bare_top_face_eV": 5.011, "vacuum_level_change_on_adding_sheet_eV": -0.095, "rigid_work_of_separation_J_per_m2": 0.293, "spacing_between_outer_planes_A": 3.449}, "largest_force_eV_per_A": 0.106, "structure_from_learned_potential": {"cell_A": [[-4.955, 14.305, 0.0], [-9.911, -11.444, 0.0], [0.0, 0.0, 30.546]], "symbols": ["Mo", "Se", "Se", "Mo", "Se", "Se", "Mo", "Se", "Se", "Mo", "Se", "Se", "Mo", "Se", "Se", "Mo", "Se", "Se", "Mo", "Se", "Se", "Mo", "Se", "Se", "Mo", "Se", "Se", "Mo", "Se", "Se", "Mo", "Se", "Se", "Mo", "Se", "Se", "Mo", "Se", "Se", "Mo", "Se", "Se", "Mo", "Se", "Se", "Mo", "Se", "Se", "Mo", "Se", "Se", "Mo", "Se", "Se", "Mo", "Se", "Se", "Mo", "Se", "Se", "Mo", "Se", "Se", "Se", "Se", "Se", "Se", "Se", "Se", "Se", "Se", "Se", "Se", "Se", "Se", "Se", "Se", "Se", "Se", "Se", "Se", "Se", "Ta", "Ta", "Ta", "Ta", "Ta", "Ta", "Ta", "Ta", "Ta", "Ta", "Ta", "Ta", "Ta", "Ta", "Ta", "Ta", "Ta", "Ta", "Ta", "Se", "Se", "Se", "Se", "Se", "Se", "Se", "Se", "Se", "Se", "Se", "Se", "Se", "Se", "Se", "Se", "Se", "Se", "Se", "Se", "Se", "Se", "Se", "Se", "Se", "Se", "Se", "Se", "Se", "Se", "Se", "Se", "Se", "Se", "Se", "Se", "Se", "Se", "Ta", "Ta", "Ta", "Ta", "Ta", "Ta", "Ta", "Ta", "Ta", "Ta", "Ta", "Ta", "Ta", "Ta", "Ta", "Ta", "Ta", "Ta", "Ta", "Se", "Se", "Se", "Se", "Se", "Se", "Se", "Se", "Se", "Se", "Se", "Se", "Se", "Se", "Se", "Se", "Se", "Se", "Se"], "positions_A": [[-18.04, -6.504, 21.888], [-18.036, -4.596, 23.541], [-18.028, -4.595, 20.231], [-19.687, -3.645, 21.882], [-19.689, -1.739, 23.538], [-19.689, -1.737, 20.226], [-21.339, -0.783, 21.883], [-21.34, 1.122, 23.54], [-21.34, 1.127, 20.227], [-22.991, 2.076, 21.885], [-22.989, 3.981, 23.543], [-22.99, 3.982, 20.23], [-16.381, -3.645, 21.886], [-16.384, -1.739, 23.542], [-16.38, -1.741, 20.228], [-18.035, -0.789, 21.884], [-18.036, 1.121, 23.538], [-18.033, 1.121, 20.239], [-19.69, 2.078, 21.886], [-19.688, 3.983, 23.542], [-19.682, 3.988, 20.231], [-21.34, 4.935, 21.886], [-21.34, 6.844, 23.54], [-21.345, 6.848, 20.239], [-14.732, -0.784, 21.886], [-14.732, 1.121, 23.544], [-14.727, 1.122, 20.229], [-16.38, 2.077, 21.886], [-16.383, 3.982, 23.544], [-16.382, 3.984, 20.23], [-18.034, 4.937, 21.888], [-18.034, 6.844, 23.543], [-18.037, 6.839, 20.229], [-19.685, 7.796, 21.886], [-19.684, 9.705, 23.54], [-19.681, 9.702, 20.234], [-13.081, 2.077, 21.888], [-13.081, 3.984, 23.543], [-13.082, 3.983, 20.234], [-14.734, 4.937, 21.886], [-14.732, 6.847, 23.538], [-14.731, 6.848, 20.233], [-16.386, 7.8, 21.882], [-16.383, 9.705, 23.538], [-16.381, 9.707, 20.225], [-18.033, 10.66, 21.883], [-18.036, 12.566, 23.541], [-18.037, 12.572, 20.228], [-9.771, 2.08, 21.889], [-9.777, 3.985, 23.546], [-9.775, 3.985, 20.229], [-11.428, 4.935, 21.886], [-11.428, 6.845, 23.538], [-11.425, 6.837, 20.229], [-13.078, 7.799, 21.882], [-13.078, 9.705, 23.538], [-13.073, 9.707, 20.225], [-14.731, 10.656, 21.883], [-14.732, 12.563, 23.539], [-14.734, 12.564, 20.233], [-16.384, 13.519, 21.886], [-16.382, 15.427, 23.541], [-16.375, 15.433, 20.242], [-9.662, -7.98, 16.649], [-6.441, -6.47, 16.648], [-9.461, -4.549, 16.696], [-12.221, -2.546, 16.619], [-6.296, -3.007, 16.722], [-9.109, -1.062, 16.743], [-12.059, 0.931, 16.752], [-3.064, -1.456, 16.666], [-6.064, 0.363, 16.798], [-8.847, 2.463, 16.721], [-11.771, 4.29, 16.848], [0.018, -0.013, 16.758], [-2.932, 1.973, 16.744], [-5.7, 3.843, 16.738], [-8.674, 5.833, 16.759], [-2.696, 5.373, 16.841], [-5.484, 7.416, 16.704], [-8.278, 9.305, 16.741], [-5.237, 10.835, 16.863], [-8.418, -6.318, 15.147], [-5.174, -4.602, 15.113], [-8.372, -2.913, 15.058], [-11.002, -0.645, 15.112], [-5.056, -1.364, 15.114], [-8.068, 0.668, 15.104], [-10.865, 2.542, 15.101], [-1.861, 0.368, 15.102], [-5.018, 1.869, 15.097], [-7.589, 4.19, 15.11], [-10.739, 5.751, 15.092], [-8.71, -9.859, 15.088], [-1.861, 3.641, 15.082], [-4.665, 5.574, 15.102], [-7.468, 7.316, 15.096], [-11.61, -4.592, 15.09], [-4.36, 9.214, 15.108], [-7.144, 10.973, 15.09], [-14.149, 0.923, 15.095], [-10.495, -6.193, 13.484], [-7.33, -4.658, 13.512], [-10.337, -2.722, 13.549], [-13.071, -0.73, 13.451], [-7.135, -1.226, 13.541], [-9.964, 0.81, 13.347], [-12.886, 2.651, 13.481], [-3.947, 0.278, 13.454], [-6.887, 2.27, 13.441], [-9.689, 4.174, 13.451], [-7.664, -8.131, 13.443], [-0.822, 1.886, 13.415], [-3.814, 3.704, 13.499], [-6.584, 5.716, 13.338], [-9.509, 7.658, 13.588], [-3.544, 7.25, 13.456], [-6.347, 9.137, 13.49], [-4.178, -3.113, 13.377], [-6.115, 12.709, 13.455], [-9.65, -7.981, 10.274], [-6.52, -6.475, 10.274], [-9.389, -4.518, 10.274], [-12.258, -2.56, 10.274], [-6.26, -3.012, 10.274], [-9.128, -1.054, 10.274], [-11.998, 0.904, 10.274], [-3.13, -1.506, 10.274], [-5.999, 0.452, 10.274], [-8.868, 2.409, 10.274], [-11.737, 4.367, 10.274], [0.0, 0.0, 10.274], [-2.869, 1.958, 10.274], [-5.738, 3.915, 10.274], [-8.607, 5.873, 10.274], [-2.608, 5.421, 10.274], [-5.477, 7.378, 10.274], [-8.346, 9.336, 10.274], [-5.216, 10.842, 10.274], [-8.52, -6.324, 8.638], [-5.39, -4.819, 8.638], [-8.259, -2.861, 8.638], [-11.128, -0.904, 8.638], [-5.129, -1.355, 8.638], [-7.998, 0.602, 8.638], [-10.867, 2.56, 8.638], [-2.0, 0.151, 8.638], [-4.869, 2.108, 8.638], [-7.738, 4.066, 8.638], [-10.606, 6.023, 8.638], [-8.781, -9.788, 8.638], [-1.739, 3.614, 8.638], [-4.608, 5.572, 8.638], [-7.477, 7.529, 8.638], [-11.389, -4.367, 8.638], [-4.347, 9.035, 8.638], [-7.216, 10.992, 8.638], [-13.997, 1.054, 8.638], [-10.52, -6.174, 7.0], [-7.39, -4.668, 7.0], [-10.259, -2.71, 7.0], [-13.128, -0.753, 7.0], [-7.129, -1.205, 7.0], [-9.998, 0.753, 7.0], [-12.867, 2.71, 7.0], [-3.999, 0.301, 7.0], [-6.868, 2.259, 7.0], [-9.737, 4.216, 7.0], [-7.651, -8.131, 7.0], [-0.869, 1.807, 7.0], [-3.738, 3.764, 7.0], [-6.607, 5.722, 7.0], [-9.476, 7.68, 7.0], [-3.478, 7.228, 7.0], [-6.346, 9.186, 7.0], [-4.26, -3.162, 7.0], [-6.086, 12.649, 7.0]]}, "structure_after_dft": {"cell_A": [[-4.955, 14.305, 0.0], [-9.911, -11.444, 0.0], [0.0, 0.0, 30.546]], "symbols": ["Mo", "Se", "Se", "Mo", "Se", "Se", "Mo", "Se", "Se", "Mo", "Se", "Se", "Mo", "Se", "Se", "Mo", "Se", "Se", "Mo", "Se", "Se", "Mo", "Se", "Se", "Mo", "Se", "Se", "Mo", "Se", "Se", "Mo", "Se", "Se", "Mo", "Se", "Se", "Mo", "Se", "Se", "Mo", "Se", "Se", "Mo", "Se", "Se", "Mo", "Se", "Se", "Mo", "Se", "Se", "Mo", "Se", "Se", "Mo", "Se", "Se", "Mo", "Se", "Se", "Mo", "Se", "Se", "Se", "Se", "Se", "Se", "Se", "Se", "Se", "Se", "Se", "Se", "Se", "Se", "Se", "Se", "Se", "Se", "Se", "Se", "Se", "Ta", "Ta", "Ta", "Ta", "Ta", "Ta", "Ta", "Ta", "Ta", "Ta", "Ta", "Ta", "Ta", "Ta", "Ta", "Ta", "Ta", "Ta", "Ta", "Se", "Se", "Se", "Se", "Se", "Se", "Se", "Se", "Se", "Se", "Se", "Se", "Se", "Se", "Se", "Se", "Se", "Se", "Se", "Se", "Se", "Se", "Se", "Se", "Se", "Se", "Se", "Se", "Se", "Se", "Se", "Se", "Se", "Se", "Se", "Se", "Se", "Se", "Ta", "Ta", "Ta", "Ta", "Ta", "Ta", "Ta", "Ta", "Ta", "Ta", "Ta", "Ta", "Ta", "Ta", "Ta", "Ta", "Ta", "Ta", "Ta", "Se", "Se", "Se", "Se", "Se", "Se", "Se", "Se", "Se", "Se", "Se", "Se", "Se", "Se", "Se", "Se", "Se", "Se", "Se"], "positions_A": [[-18.084, -6.508, 21.856], [-18.076, -4.594, 23.498], [-18.07, -4.607, 20.183], [-19.728, -3.653, 21.83], [-19.732, -1.744, 23.482], [-19.727, -1.751, 20.161], [-21.377, -0.791, 21.818], [-21.38, 1.111, 23.481], [-21.381, 1.123, 20.163], [-23.033, 2.066, 21.828], [-23.025, 3.964, 23.5], [-23.03, 3.979, 20.177], [-16.418, -3.655, 21.835], [-16.424, -1.747, 23.489], [-16.418, -1.752, 20.169], [-18.076, -0.8, 21.828], [-18.077, 1.11, 23.486], [-18.077, 1.11, 20.187], [-19.73, 2.071, 21.83], [-19.722, 3.972, 23.493], [-19.727, 3.982, 20.173], [-21.38, 4.925, 21.843], [-21.38, 6.835, 23.505], [-21.402, 6.839, 20.209], [-14.772, -0.794, 21.834], [-14.773, 1.112, 23.494], [-14.765, 1.112, 20.177], [-16.42, 2.066, 21.832], [-16.423, 3.973, 23.49], [-16.423, 3.974, 20.171], [-18.074, 4.926, 21.832], [-18.071, 6.834, 23.49], [-18.084, 6.828, 20.171], [-19.729, 7.784, 21.84], [-19.72, 9.697, 23.491], [-19.724, 9.686, 20.18], [-13.119, 2.068, 21.842], [-13.127, 3.976, 23.498], [-13.123, 3.973, 20.184], [-14.775, 4.93, 21.833], [-14.773, 6.842, 23.483], [-14.775, 6.839, 20.174], [-16.428, 7.792, 21.824], [-16.419, 9.697, 23.48], [-16.425, 9.698, 20.16], [-18.072, 10.651, 21.827], [-18.076, 12.555, 23.49], [-18.078, 12.565, 20.173], [-9.805, 2.072, 21.852], [-9.821, 3.978, 23.511], [-9.814, 3.977, 20.188], [-11.47, 4.923, 21.843], [-11.47, 6.84, 23.489], [-11.464, 6.82, 20.176], [-13.117, 7.79, 21.824], [-13.116, 9.698, 23.476], [-13.112, 9.694, 20.159], [-14.769, 10.646, 21.819], [-14.77, 12.548, 23.485], [-14.778, 12.557, 20.17], [-16.423, 13.509, 21.837], [-16.421, 15.416, 23.501], [-16.406, 15.428, 20.205], [-9.714, -8.071, 16.645], [-6.561, -6.549, 16.662], [-9.426, -4.468, 16.624], [-12.222, -2.497, 16.666], [-6.214, -3.012, 16.593], [-9.111, -0.936, 16.66], [-12.038, 0.95, 16.868], [-3.003, -1.5, 16.748], [-5.963, 0.455, 16.649], [-8.896, 2.506, 16.688], [-11.763, 4.314, 16.864], [0.067, -0.008, 16.88], [-2.889, 1.904, 16.704], [-5.683, 3.896, 16.963], [-8.616, 5.803, 16.734], [-2.664, 5.39, 16.78], [-5.425, 7.379, 16.688], [-8.236, 9.291, 16.619], [-5.132, 10.903, 16.782], [-8.746, -6.368, 15.138], [-5.284, -5.018, 15.143], [-8.251, -2.638, 15.013], [-11.216, -0.595, 15.074], [-4.825, -1.312, 15.07], [-7.943, 0.892, 15.094], [-11.117, 2.526, 15.053], [-1.705, 0.147, 15.096], [-4.964, 2.314, 15.089], [-7.441, 4.082, 15.114], [-10.686, 5.723, 15.072], [-8.69, -10.041, 15.059], [-1.968, 3.56, 15.071], [-4.723, 5.396, 15.103], [-7.351, 7.217, 15.098], [-11.662, -4.433, 15.101], [-4.339, 9.192, 15.076], [-6.955, 11.109, 15.047], [-13.908, 1.182, 15.043], [-10.594, -6.155, 13.46], [-7.384, -4.677, 13.593], [-10.311, -2.668, 13.574], [-13.115, -0.711, 13.387], [-7.036, -1.122, 13.491], [-9.966, 0.818, 13.409], [-12.868, 2.701, 13.209], [-3.892, 0.366, 13.517], [-6.823, 2.296, 13.301], [-9.681, 4.117, 13.497], [-7.676, -8.15, 13.512], [-0.822, 1.841, 13.445], [-3.758, 3.757, 13.305], [-6.568, 5.67, 13.279], [-9.46, 7.559, 13.507], [-3.578, 7.223, 13.454], [-6.36, 9.151, 13.501], [-4.199, -3.204, 13.52], [-6.009, 12.681, 13.338], [-9.65, -7.981, 10.356], [-6.52, -6.475, 10.356], [-9.389, -4.518, 10.356], [-12.258, -2.56, 10.356], [-6.26, -3.012, 10.356], [-9.128, -1.054, 10.356], [-11.998, 0.904, 10.356], [-3.13, -1.506, 10.356], [-5.999, 0.452, 10.356], [-8.868, 2.409, 10.356], [-11.737, 4.367, 10.356], [0.0, 0.0, 10.356], [-2.869, 1.958, 10.356], [-5.738, 3.915, 10.356], [-8.607, 5.873, 10.356], [-2.608, 5.421, 10.356], [-5.477, 7.378, 10.356], [-8.346, 9.336, 10.356], [-5.216, 10.842, 10.356], [-8.52, -6.324, 8.721], [-5.39, -4.819, 8.721], [-8.259, -2.861, 8.721], [-11.128, -0.904, 8.721], [-5.129, -1.355, 8.721], [-7.998, 0.602, 8.721], [-10.867, 2.56, 8.721], [-2.0, 0.151, 8.721], [-4.869, 2.108, 8.721], [-7.738, 4.066, 8.721], [-10.606, 6.023, 8.721], [-8.781, -9.788, 8.721], [-1.739, 3.614, 8.721], [-4.608, 5.572, 8.721], [-7.477, 7.529, 8.721], [-11.389, -4.367, 8.721], [-4.347, 9.035, 8.721], [-7.216, 10.992, 8.721], [-13.997, 1.054, 8.721], [-10.52, -6.174, 7.078], [-7.39, -4.668, 7.078], [-10.259, -2.71, 7.078], [-13.128, -0.753, 7.078], [-7.129, -1.205, 7.078], [-9.998, 0.753, 7.078], [-12.867, 2.71, 7.078], [-3.999, 0.301, 7.078], [-6.868, 2.259, 7.078], [-9.737, 4.216, 7.078], [-7.651, -8.131, 7.078], [-0.869, 1.807, 7.078], [-3.738, 3.764, 7.078], [-6.607, 5.722, 7.078], [-9.476, 7.68, 7.078], [-3.478, 7.228, 7.078], [-6.346, 9.186, 7.078], [-4.26, -3.162, 7.078], [-6.086, 12.649, 7.078]]}}], "notes_on_the_results": {"notes": ["the contact's top layer has distorted, by up to 0.33 Å, as in a charge density wave that fits this cell or by the sheet's pull, while the slab's bottom was held flat, so the barriers include any change that this makes in the contact"]}, "run_times": ["starting structure from the learned potential PET-MAD (177 atoms): 99 s on 16 vCPUs (AMD EPYC).", "r²SCAN+rVV10 relaxation in our DFT code, 3 runs (177 atoms): 5,415 to 5,685 s each on 60 vCPUs (AMD EPYC).", "r²SCAN+rVV10 single point in our DFT code (177 atoms): 399 s on 60 vCPUs (AMD EPYC).", "r²SCAN+rVV10 single points on the whole and its two parts in our DFT code (177 atoms): 464 s on 60 vCPUs (AMD EPYC).", "single point in r²SCAN+rVV10, in our DFT code (114 atoms): 232 s on 32 vCPUs (Intel Xeon)."]}